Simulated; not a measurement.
{"formula": "BiPO4", "space_group": "P2_1/c", "property": "point defect", "of": {"defect": "Sn on Bi's site"}, "method": {"name": "HSE06 supercell at one k-point, with the atoms held where r²SCAN left them after a search in PBEsol, and corrected for its size", "program": "VASP 6.6.1, with our DFT code for the band gap and the permittivities, and pydefect 0.10.1 for the correction"}, "notes": ["Charges from +1 to −1 were calculated, in a supercell of 72 atoms whose images lie 9.5 Å apart. There, at one mean-value k-point, away from Γ, VASP relaxed nine defect structures with PBEsol, and then, with r²SCAN, the best at each charge that the defect held. A relaxation stops, often at its first step in the second functional, once it is predicted to gain under 4 meV more in the first or 8 meV in the second, and that gain is counted. One that runs out of steps may have up to 50 meV left. The size correction (after Kumagai and Oba) uses a static permittivity of 21 to 72 by axis.", "Only the nearest neighbours are listed, so longer bonds may be left out.", "In such a compound of Bi, HSE06's gap may be too wide as well as too narrow, and the levels' depths err with it.", "The remaining notes are on the crystal's structure and ground state.", "With spin–orbit coupling a gap in r²SCAN is usually too narrow, so it needn't be nearer the real one than the gap without."], "structure": {"cell": {"a": 6.486, "b": 6.966, "c": 8.172, "beta": 126.43}, "sites": [["Bi", "4e", 0.1979, 0.1429, 0.2858], ["P", "4e", 0.315, 0.6623, 0.2018], ["O", "4e", 0.1418, 0.6577, 0.6233], ["O", "4e", 0.1814, 0.5067, 0.2393], ["O", "4e", 0.3542, 0.6014, 0.0376], ["O", "4e", 0.4072, 0.2042, 0.1155]], "relaxed_in": "r²SCAN", "starting_structure": "a calculated one from the Materials Project"}, "values": {"host_band_gap_eV": 5.33, "stable_charges": [1, -1], "transition_levels": [{"charges": "+1/-1", "above_valence_band_eV": 2.46, "below_conduction_band_eV": 2.87}]}, "ground_state": {"method": "r²SCAN", "program": "our DFT code", "energy_above_hull_meV_per_atom": 0, "magnetic_order": "none"}, "notes_on_the_results": {"notes": ["VASP then ran HSE06 on three of the defect's structures and on the perfect cell, with the atoms held. Those are the states that were stable in r²SCAN or might become so, and the hybrid hasn't tested any other charge. The valence-band top is the perfect cell's highest level, moved by r²SCAN's step from its k-point to the true top, and the gap of 5.3 eV is HSE06's by our DFT code. These values leave out spin–orbit coupling, which narrows the ground state's gap by 0.70 eV.", "As the Fermi level rises through the gap, the defect's charge goes from +1 to −1. (+1/−1) lies 2.46 eV above the valence-band top and 2.87 eV below the conduction-band bottom. It takes more than one electron at once (negative U), and there the charge 0 lies 0.34 eV higher.", "Counting from the valence-band top, the study from r²SCAN's energies, in the same gap, has (+1/−1) at 2.49 eV.", "At a charge of −1, it has 8 O at 2.42 to 2.82 Å, where Bi had 8 O at 2.37 to 2.70 Å. At a charge of +1, it has 8 O at 2.11 to 2.78 Å, where Bi had 8 O at 2.37 to 2.70 Å.", "The remaining notes are on the crystal's structure and ground state.", "Without spin–orbit coupling, a wide gap in r²SCAN of an oxide of Bi is typically within about 10% of the measured edge of absorption."], "on_the_method": {"known_error": "Twenty donors' levels were 0.13 eV from measured ones on average, but the eight deeper than 0.1 eV were 0.3 off and the worst 1.2."}}, "run_times": {"this_property": ["Our DFT code, r²SCAN single point (24 atoms, 36 k-points): 11 s on 4 vCPUs (AMD EPYC).", "Our DFT code, HSE06 single point with band energies (24 atoms, 3×3×3 k-mesh, bands at 4 k-points): 81 s on 16 vCPUs (Intel Xeon).", "Our DFT code, r²SCAN single point with band energies (24 atoms, 72 k-points, bands at 4 k-points): 9 s on 16 vCPUs (Intel Xeon).", "Our DFT code, r²SCAN DFPT Γ-point phonons, permittivity and Born charges with their ground state (24 atoms, 36 k-points, further k-points of its own for the field's response): 58 s on 16 vCPUs (AMD EPYC).", "pydefect, finite-size charge corrections, 10 runs: 2 to 4 s each on 4 vCPUs, summing to 24 s.", "Its runs, timed or not, include those on the perfect crystal, and the semilocal search for the defect's structures."]}}